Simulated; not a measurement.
{"formula": "HfZrO4", "space_group": "P-4m2", "property": "barrier to an ion's migration", "of": {"ion": "O", "charge": -2, "mechanism": "interstitial", "path": "the easiest"}, "method": {"name": "a search for hops in the learned potential PET-MAD, which gave no path to be calculated in r²SCAN", "program": "UPET 0.3.1 and ASE 3.30", "known_error": "For insulators' own interstitials we have compared only four barriers with measurements, and plain r²SCAN was 0.2 to 0.4 eV too low for F in three fluorites, and 0.06 for Ag in AgBr."}, "notes": ["Within one search, any second potential only recalculates the energies, with no atom moved, and its figures aren't given here.", "The values leave out spin–orbit coupling.", "The remaining notes are on the crystal's structure and ground state.", "The gap in r²SCAN is typically 20 to 30% too narrow, by our tests."], "values": {"barrier_eV": null}, "structure": {"cell": {"a": 3.589, "c": 5.215}, "sites": [["Hf", "1a", 0, 0, 0], ["Zr", "1c", 0.5, 0.5, 0.5], ["O", "2g", 0, 0.5, 0.1951], ["O", "2g", 0, 0.5, 0.6979]], "relaxed_in": "r²SCAN", "starting_structure": "an ordered model of a disordered alloy, made by putting other elements into a structure from the Materials Project or the Crystallography Open Database and relaxing it with the learned potential PET-OMat"}, "ground_state": {"method": "r²SCAN", "program": "dft", "energy_above_hull_meV_per_atom": 38, "magnetic_order": "none"}, "notes_on_the_results": {"notes": ["No barrier is given, since in the learned potential PET-MAD the atoms round the interstitial rearrange too far for it to be followed from site to site, which can be a sign that the crystal itself is unstable. That rests on structures that the potential relaxed and DFT didn't."]}, "run_times": {"this_property": ["The learned potential PET-MAD, relaxations and nudged elastic bands for an interstitial's hops, unfinished (49 atoms): 50 s on 16 vCPUs (Intel Xeon)."]}}